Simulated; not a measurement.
{"formula": "MgZn3S4", "space_group": "I-42m", "property": "orbital make-up of the electronic states", "method": {"name": "r²SCAN, with Löwdin's projections of the states", "program": "our DFT code", "known_error": "In our tests on 61 crystals, our DFT code and VASP agreed within 0.05 eV on a centre and 1 point on a share nine times in ten, but another choice of orbitals often changes a share by 10 to 60% of itself, and typically moves a centre by 0.1 eV, or by 0.3 for an early metal's d and 0.7 for a metal's p."}, "notes": ["Our DFT code projects the states on free atoms' orbitals, made orthogonal by Löwdin's method, and our own script averages over energy, so counts and shares are approximate.", "A shell's centre is the mean energy of the middle 80% of its filled states, over all its element's atoms, and its marks are the means around their 10% and 90% points. Its count includes its share of the bonds, so a formally empty shell has one too.", "In our tests against measurement (in arXiv:1505.05245 and arXiv:2007.11150), r²SCAN put the d states of Zn and Cd 1.6 to 3.2 eV too high.", "Energies are from the valence-band top, and states are counted down to −17 eV. A shell may have gaps between its marks, so its centre is a mean and needn't be a level. Weight in a distant band can pull a mark far out, and the centre too.", "The shares of the highest filled and the lowest empty state are means over any states that are degenerate with them. Those within 0.3 eV can differ, since a flatter band nearby can outweigh that state.", "The remaining notes are on the crystal's structure and ground state.", "The gap in r²SCAN is typically 20 to 30% too narrow, by our tests."], "caution": "Some of these results are doubtful; see the notes after them.", "structure": {"cell": {"a": 5.459, "c": 10.907}, "sites": [["Mg", "2a", 0, 0, 0], ["Zn", "2b", 0, 0, 0.5], ["Zn", "4d", 0, 0.5, 0.25], ["S", "8i", 0.2423, 0.2423, 0.3718]], "relaxed_in": "r²SCAN", "starting_structure": "a calculated one from the Alexandria database"}, "values": {"filled_shells": {"Zn 3d": {"electrons_per_atom": 10.0, "centre_eV": -5.88, "lower_mark_eV": -6.2, "upper_mark_eV": -5.0}, "S 3p": {"electrons_per_atom": 5.3, "centre_eV": -2.22, "lower_mark_eV": -5.1, "upper_mark_eV": -0.7}}, "shares_within_0.3_eV_of_the_valence_band_top_percent": {"S 3p": 90, "Zn 3d": 8, "the rest": 2}, "shares_within_0.3_eV_of_the_conduction_band_bottom_percent": {"S 3p": 6, "the rest": 94}, "shares_of_the_highest_filled_state_percent": {"S 3p": 90, "Zn 3d": 8, "the rest": 2}, "shares_of_the_lowest_empty_state_percent": {"S 3p": 1, "the rest": 99}}, "ground_state": {"method": "r²SCAN", "program": "our DFT code", "energy_above_hull_meV_per_atom": 17, "magnetic_order": "none"}, "notes_on_the_results": {"notes": ["The rest of the states lies in shells that aren't named, such as most elements' outer s, or in no orbital, as between the atoms. At the conduction-band bottom it is so large that the named shells are a poor description. Most metals' empty p shells aren't projected on, so their neighbours' counts and shares take in part of that weight."]}, "run_times": {"this_property": ["Our DFT code, r²SCAN single point with density of states (8 atoms, 5×5×5 k-mesh, 12×12×12 k-mesh for the density of states): 10 s on 16 vCPUs (AMD EPYC)."]}}